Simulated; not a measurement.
{"material": "amorphous Ni₅₉Co₂₆Hf₁₅", "nominal_atomic_percent": {"Co": 26.0, "Hf": 15.0, "Ni": 59.0}, "how_its_cells_were_made": "The learned potential PET-OMat-S 1.0 cooled 4 melts of about 100 atoms (starting temperature 1800 to 2100 K) at 15 to 43 K/ps, with its pressure corrected to DFT's, to 45% of their starting temperature, and then to 300 K in a few ps. VASP, in r²SCAN at one k-point, with collinear spin from a ferromagnetic start, then relaxed each glass's atoms and volume at 0 K. So fast a quench leaves more disorder than a real glass has, and the composition may really crystallise or unmix.", "cell": "Number 3 of 4. One cell's values scatter about the glass's.", "atoms_in_the_cell": {"Co": 26, "Hf": 15, "Ni": 59}, "structure": {"method": "A learned potential's quench, relaxed in r²SCAN by VASP.", "cubic_cell_side_angstrom": 10.676, "positions_angstrom": {"Co": [[9.59, 9.95, 3.58], [7.87, 7.61, 3.78], [5.73, 8.37, 4.12], [6.99, 7.97, 5.99], [0.95, 8.66, 4.84], [6.67, 0.26, 7.72], [4.38, 0.11, 8.16], [0.57, 0.11, 5.51], [0.29, 3.26, 1.03], [5.78, 3.91, 6.78], [6.24, 0.68, 1.33], [4.75, 3.75, 4.75], [1.54, 8.2, 9.3], [1.54, 10.39, 3.24], [8.39, 7.15, 7.57], [8.38, 10.31, 0.65], [0.15, 9.94, 7.84], [8.8, 4.29, 0.55], [2.27, 6.98, 5.75], [7.0, 1.74, 9.98], [0.03, 9.39, 1.67], [10.22, 0.95, 2.09], [5.7, 4.49, 2.79], [5.12, 9.89, 6.02], [8.66, 0.36, 9.04], [2.21, 3.74, 10.47]], "Hf": [[1.92, 4.99, 2.02], [5.7, 7.05, 10.13], [0.2, 5.37, 10.05], [7.61, 3.21, 4.8], [2.66, 9.16, 6.98], [4.0, 6.37, 3.77], [4.78, 2.74, 0.49], [1.81, 1.22, 0.79], [3.28, 1.23, 4.79], [8.61, 7.35, 1.07], [4.75, 9.25, 1.72], [9.27, 5.95, 5.21], [4.04, 4.6, 8.76], [7.59, 10.55, 5.2], [0.2, 1.93, 8.81]], "Ni": [[7.26, 9.41, 2.48], [7.8, 8.52, 9.57], [2.12, 10.51, 9.24], [2.13, 0.99, 7.18], [7.89, 5.23, 2.95], [3.53, 3.19, 2.7], [0.91, 5.06, 6.1], [8.93, 3.58, 9.0], [9.8, 1.67, 4.46], [9.18, 1.91, 0.23], [7.16, 2.92, 1.55], [9.24, 3.12, 2.59], [1.61, 3.76, 7.92], [3.72, 0.83, 2.3], [10.17, 7.64, 3.18], [10.02, 5.45, 7.78], [2.23, 9.33, 0.74], [2.44, 4.14, 4.62], [7.57, 2.41, 7.46], [5.46, 10.65, 3.78], [10.59, 10.26, 10.24], [5.3, 2.24, 8.4], [5.8, 8.67, 8.01], [1.28, 2.28, 3.23], [1.04, 6.15, 4.02], [3.02, 2.08, 9.09], [5.69, 2.16, 3.27], [6.54, 4.14, 9.24], [9.37, 8.54, 5.46], [7.85, 4.83, 7.1], [6.73, 5.14, 0.72], [0.77, 7.3, 0.89], [3.83, 7.1, 8.16], [6.15, 10.06, 10.0], [1.06, 2.51, 5.79], [3.52, 2.9, 6.73], [10.59, 4.0, 4.21], [10.14, 5.43, 2.14], [3.49, 7.26, 1.35], [4.63, 7.55, 6.02], [6.02, 6.21, 7.57], [9.98, 7.76, 9.34], [4.32, 5.14, 0.92], [6.39, 5.74, 4.99], [1.76, 6.11, 8.0], [8.15, 5.94, 9.53], [3.91, 8.83, 9.74], [2.71, 6.29, 10.18], [4.08, 0.4, 10.53], [9.4, 0.99, 6.76], [0.23, 7.63, 7.02], [3.42, 9.16, 4.37], [5.64, 1.65, 5.92], [8.52, 9.42, 7.42], [9.69, 3.41, 6.55], [1.93, 8.03, 2.83], [6.08, 6.9, 2.2], [3.82, 5.32, 6.33], [7.95, 1.06, 2.9]]}}, "density": {"method": "The volume that VASP's r²SCAN gave after the learned potential's quench.", "known_error": "Against 31 measured amorphous metals it was 3% high on average, and its root-mean-square error in a change was 9%.", "g_per_cm3": 10.5}}